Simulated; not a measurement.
{"formula": "Pr3Ni4Ge4", "space_group": "Immm", "property": "relaxed structure and formation energy", "method": {"name": "r²SCAN", "program": "our DFT code", "known_error": "On compounds of trivalent lanthanides with 4f in the core in our tests, it missed measured volumes by 1.5% and five formation enthalpies by 0.1 eV per atom on average. Its competing phases and elements may have used any of our builds. Put on one zero, their energies agreed within 0.13 meV per atom in nine of ten, but about one magnetic run in fifty ended in another state."}, "notes": ["A learned potential took the relaxation's first steps, and DFT finished it. No distortion of lower symmetry was looked for, except any that an order of spins or orbitals brings, so the crystal may be unstable against one.", "The hull is built from a list of measured and predicted phases of these elements, in the same method. Most of those were relaxed by a learned potential and then loosely by DFT, which in a few left the potential's cell as it was.", "The states at the Fermi level are averaged over about 0.1 eV.", "A label such as Pr1 counts that element's sites, in the structure's order.", "The formation energy is relative to double hcp Pr, ferromagnetic fcc Ni and diamond Ge.", "The relaxed crystal is itself among the listed phases, one from the Materials Project.", "Pr is calculated as trivalent, with its 4f electrons held in the core, so their moment and levels are left out. Its PAW file is pslibrary's, regenerated with an added f projector that was set by agreement with VASP.", "Holding 4f in the core leaves false steps in formation energy from one lanthanide to the next. The energy above the hull mostly cancels these steps. A frozen 4f shell overstates the lanthanides' contraction."], "structure": {"cell": {"a": 4.124, "b": 4.183, "c": 23.999}, "sites": [["Pr", "2a", 0, 0, 0], ["Pr", "4j", 0.5, 0, 0.1485], ["Ni", "4i", 0, 0, 0.4504], ["Ni", "4j", 0.5, 0, 0.2996], ["Ge", "4i", 0, 0, 0.25], ["Ge", "4j", 0.5, 0, 0.4002]], "relaxed_in": "r²SCAN", "before_relaxation": {"source": "a calculated one from the Materials Project", "space_group": "Immm", "cell": {"a": 4.153, "b": 4.188, "c": 24.156}, "sites": [["Pr", "2a", 0, 0, 0], ["Pr", "4j", 0.5, 0, 0.1485], ["Ni", "4i", 0, 0, 0.4503], ["Ni", "4j", 0.5, 0, 0.3008], ["Ge", "4i", 0, 0, 0.25], ["Ge", "4j", 0.5, 0, 0.4003]]}}, "values": {"formation_energy_eV_per_atom": -0.66, "energy_above_hull_meV_per_atom": 67, "band_gap_eV": 0.0, "states_at_fermi_level_per_eV_per_atom": 0.72, "unenhanced_sommerfeld_coefficient_mJ_per_K2_per_mol_of_atoms": 1.69, "density_g_per_cm3": 7.6, "volume_Å3_per_atom": 18.82, "magnetic_order_without_4f_moments": "none", "dimensions_of_bonding": 3, "is_polar": false, "nearest_neighbours_Å": {"Ni–Ge": 2.38, "Ni–Ni": 2.38, "Pr–Ge": 3.16, "Pr–Ni": 3.16}, "neighbours": {"Pr1": "8 Ni at 3.17 Å and 4 Ge at 3.18 Å", "Pr2": "8 Ge (4 at 3.16, 2 at 3.19 and 2 at 3.21 Å) and 6 Ni (2 at 3.16 and 4 at 3.19 Å)", "Ni1": "1 Ni at 2.38 Å, 2 Ge at 2.39 Å and 6 Pr (2 at 3.16 and 4 at 3.17 Å)", "Ni2": "5 Ge (2 at 2.38 and 3 at 2.41 Å) and 4 Pr at 3.19 Å", "Ge1": "4 Ni (2 at 2.38 and 2 at 2.41 Å), 4 Ge at 2.94 Å and 4 Pr (2 at 3.19 and 2 at 3.21 Å)", "Ge2": "3 Ni (2 at 2.39 and 1 at 2.41 Å) and 6 Pr (4 at 3.16 and 2 at 3.18 Å)"}, "lowest_mixture_of_other_formulas": [{"formula": "PrNiGe", "space_group": "I4_1md", "share_of_atoms": 0.545, "formation_energy_eV_per_atom": -0.746, "structure_is_by_analogy": true}, {"formula": "PrNi2Ge2", "space_group": "I4/mmm", "share_of_atoms": 0.455, "formation_energy_eV_per_atom": -0.701, "structure_is_from": "the Materials Project"}], "energy_above_that_mixture_meV_per_atom": 65}, "notes_on_the_results": {"notes": ["The crystal lies 67 meV per atom above another structure of this formula, one from the Materials Project in space group Immm too but with its atoms arranged differently. That structure has a formation energy of −0.727 eV per atom and 18.8 Å³ per atom, and is listed with 11 atoms in its primitive cell. On its own mesh of k-points, that structure's gap is zero in r²SCAN.", "No lower state came from starting with parallel or opposed spins."]}, "run_times": {"relaxation_and_ground_state": ["The learned potential PET-OMat, first guess at the structure, which DFT may not use (11 atoms): 13 s on 4 vCPUs (AMD EPYC).", "Our DFT code, r²SCAN single point, 8 runs (11 atoms): from 13 s (144 k-points, light settings) to 35 s (144 k-points, spin-polarised, light settings) on 4 vCPUs (AMD EPYC), summing to 3.1 min.", "Our DFT code, r²SCAN single point, 4 runs (22 atoms, spin-polarised, light settings): from 22 s (72 k-points) to 37 s (100 k-points) on 16 vCPUs (AMD EPYC), summing to 1.8 min.", "Our DFT code, r²SCAN relaxation, 2 runs (11 atoms, 4 steps): 14 s (200 k-points) and 18 s (384 k-points) on 16 vCPUs (AMD EPYC).", "Our DFT code, r²SCAN single point with band energies (11 atoms, 240 k-points, bands at 186 k-points): 15 s on 16 vCPUs (AMD EPYC).", "Together these used 55 vCPU-minutes."]}}